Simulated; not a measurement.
{"fragment": "Al(Me-amd)(C2H5)", "formula": "AlC6H14N2", "abbreviations": {"Me-amd": "N,N'-dimethylacetamidinate, C4H9N2"}, "face": "θ-CuAl₂(001)", "about": "Part of a network of reactions for the thermal atomic layer deposition of CuAl2 on itself. The slab was cut from the crystal at rev-vdW-DF2's lattice (a = 6.044, c = 4.870 Å), and is 7.1 Å thick, with its lowest 55% of atoms held and Al outermost. In rev-vdW-DF2 it had the lowest surface energy of 29 endings of 9 low-index faces that aren't polar, each in its smallest cell, at chemical potentials midway between those of the film's equilibria with its two neighbouring solids. In rev-vdW-DF2's tests of this slab with Cl, CO and an adatom, a finer k-mesh than the energies' moved an energy of adsorption by up to 0.07 eV (5.8%), a wider cell (where the site was the same) by 0.02 eV (1.8%), and more held layers by 0.10 eV (8.0%), where the percentages are of those energies' mean size. The film is taken to be this form of the crystal, though it may grow in another, or be amorphous.", "method": "Plane-wave PAW DFT. rev-vdW-DF2 made the structures and vibrations, from starts that learned potentials proposed, and r²SCAN+rVV10, optB88-vdW and RPBE are single points on those structures. optB88-vdW is close kin to rev-vdW-DF2, so their agreement shows little, and RPBE has no dispersion, so it binds large fragments too weakly. A star marks what is adsorbed. Each fragment is alone in its cell on a clean face, where a film that grows is crowded and rough. Energies are electronic, with no zero-point energy unless they say so. The slab is Al64Cu24, with its lowest 48 atoms held, in a cell of 1.46 nm² by 25 Å, with a dipole correction. Its k-mesh is 3×3 for structures and 3×3 for energies, which are extrapolated from a Gaussian smearing of 0.2 eV. Each energy had a search for lower electronic states. rev-vdW-DF2's also tested for a magnet, and the other methods have spin only where it found one. Free molecules and solids were relaxed in rev-vdW-DF2 too, in cells and meshes of their own, and each method has one cutoff for them and the slab. Atoms count as bonded within 1.22 times the sum of their covalent radii plus 0.1 Å, and hollows of different stacking aren't told apart. Wavenumbers are with the slab held still, so by the reduced mass the stretch of a bond to one of its atoms is too low, by up to about half where that atom is much the lighter.", "search": "The learned potential PET-MAD relaxed 112 starts, which were made by docking it at random sites. It then tried 96 changes to the lowest. Another learned potential relaxed 144 more starts. DFT relaxed 5 of the proposed structures.", "known_errors": ["Against 9 binding energies of H, O and small molecules on Ru, Rh and Ir, derived from measurements, the mean absolute error was 0.33 eV (29% of the mean size) in rev-vdW-DF2, 0.49 (43%) in r²SCAN+rVV10, 0.33 (29%) in optB88-vdW and 0.29 (25%) in RPBE. In rev-vdW-DF2, all of them were too strong. RPBE's error is mostly that of NH₃ and two alkanes, which it binds too weakly or not at all. In rev-vdW-DF2, 7 differences between them of over 0.2 eV (0.61 on average) were 25% off, and 100% had the right sign. So rev-vdW-DF2 missed our pass mark (0.2 eV and 25%, with differences under 50% off and 85% right in sign). Trends between faces are barely tested. No measured case had a halogen, a precursor or a large ligand, or was on Mo or a compound.", "In all 26 whole reactions that were checked against tabulated enthalpies (of metal halides, carbonyls and RuO₄), all four methods put the way from the gaseous precursor to the film too far uphill, by a mean 1.6 to 1.9 eV a molecule (47% to 57% of the mean size). Their spread doesn't show this error, and how it's shared among the steps is unknown.", "A random 75 early fragments were searched again, about three times as hard and from another seed. In rev-vdW-DF2 that found a state over 0.1 eV lower (3% of a mean formation energy) in 6 of them, by at most 0.8 eV. The larger ones among them had had about 50 to 65 starts on PET-MAD, where later ones have 112."], "first_starts_that_became_something_else_on_PET-MAD": {"Al(Me-amd)* + C2H5*": 2}, "formation_energy_eV": {"reaction": "Al(solid) + 6 CH4(g) + 2 NH3(g) → Al(Me-amd)(C2H5)* + 8 H2(g)", "rev-vdW-DF2": 3.27, "r²SCAN+rVV10": 3.96, "optB88-vdW": 2.87, "RPBE": 5.83, "range": "2.96 eV, 74% of their mean size (1.09 eV without RPBE)", "signs": "agree"}, "in_rev-vdW-DF2": {"bonded": "Al to 3 Al; N to 1 Al (×2); C to 1 Al", "bonds_to_the_slab_Å": {"Al1–Al(s)": [2.61, 3.02, 3.02], "N13–Al(s)": [1.97], "C14–Al(s)": [2.11], "N19–Al(s)": [1.98]}, "own_bonds_Å": {"Al1–C2": 1.98, "C2–C5": 1.54, "Al1–N13": 1.98, "C9–N13": 1.47, "Al1–C14": 2.55, "N13–C14": 1.54, "C14–C15": 1.52, "Al1–N19": 1.97, "C14–N19": 1.54, "N19–C20": 1.47}, "bader_charge_e": "not given, as its basins were doubtful", "work_function_eV": {"clean": 4.06, "with_it": 3.69}, "largest_move_of_a_slab_atom_Å": 0.49, "poses_and_their_eV_above_it_on_the_structures_mesh": [["Al to 3 Al; N to 1 Al (×2); C to 1 Al", 0.0], ["Al to 4 Al and 1 Cu; N to 1 Al (×2); C to 1 Al", 0.0], ["Al to 4 Al and 1 Cu; N to 1 Al (×2); C to 1 Al", 0.02], ["Al to 2 Al; N to 1 Al (×2); C to 1 Al", 0.04]], "structure_Å": "Al1 0.00 0.00 2.48; C2 0.36 0.50 4.37; H3 -0.33 -0.05 5.03; H4 1.37 0.16 4.64; C5 0.24 2.01 4.60; H6 -0.77 2.39 4.37; H7 0.93 2.58 3.96; H8 0.45 2.30 5.65; C9 -2.96 0.35 2.86; H10 -2.92 1.44 2.75; H11 -3.97 0.02 2.54; H12 -2.84 0.11 3.93; N13 -1.91 -0.25 2.03; C14 -1.78 -1.78 2.06; C15 -2.39 -2.38 3.33; H16 -2.23 -3.47 3.34; H17 -1.97 -1.96 4.26; H18 -3.48 -2.22 3.33; N19 -0.25 -1.91 2.04; C20 0.34 -2.97 2.88; H21 0.02 -3.98 2.55; H22 1.44 -2.92 2.78; H23 0.09 -2.85 3.94; Al(s) 0.30 -1.89 0.14; Al(s) 1.09 1.08 0.37; Al(s) -1.88 0.29 0.13; Al(s) -2.65 -2.66 0.35"}, "run_times": ["a search for a fragment's poses with the learned potential PET-MAD (111 atoms): 1,394 s on 16 vCPUs (Intel Xeon).", "relaxations with a learned potential, and not DFT (111 atoms): 23 s on one shared H100.", "rev-vdW-DF2 relaxation of a slab, 6 runs (88 to 111 atoms): 45 to 1,109 s each on 16 vCPUs (AMD EPYC, Intel Xeon).", "rev-vdW-DF2 single point on a slab, with a search for lower electronic states, 4 runs (88 to 111 atoms): 29 to 665 s each on 16 vCPUs (AMD EPYC, Intel Xeon).", "r²SCAN+rVV10 single point on a slab, with a search for lower electronic states, 2 runs (88 to 111 atoms): 112 to 891 s each on 16 vCPUs (AMD EPYC, Intel Xeon).", "optB88-vdW single point on a slab, with a search for lower electronic states, 2 runs (88 to 111 atoms): 32 to 197 s each on 16 vCPUs (AMD EPYC, Intel Xeon).", "RPBE single point on a slab, with a search for lower electronic states, 2 runs (88 to 111 atoms): 34 to 37 s each on 16 vCPUs (AMD EPYC).", "rev-vdW-DF2 force constants of an adsorbate by finite differences in the DFT code, 4 runs (111 atoms): 976 to 1,888 s each on 16 vCPUs (AMD EPYC, Intel Xeon)."]}